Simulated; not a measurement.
{"formula": "MnNi2Ga2", "space_group": "P-3m1", "property": "orbital make-up of the electronic states", "method": {"name": "r²SCAN, with Löwdin's projections of the states", "program": "our DFT code", "known_error": "In our tests on 61 crystals, our DFT code and VASP agreed within 0.05 eV on a centre and 1 point on a share nine times in ten, but another choice of orbitals often changes a share by 10 to 60% of itself, and typically moves a centre by 0.1 eV, or by 0.3 for an early metal's d and 0.7 for a metal's p."}, "notes": ["Our DFT code projects the states on free atoms' orbitals, made orthogonal by Löwdin's method, and our own script averages over energy, so counts and shares are approximate.", "A shell's centre is the mean energy of the middle 80% of its filled states, over all its element's atoms, and its marks are the means around their 10% and 90% points. Its count includes its share of the bonds, so a formally empty shell has one too.", "Energies are from the Fermi level, and states are counted down to −12 eV, or −17 for Ga 4s and Ga 4p. A shell may have gaps between its marks, so its centre is a mean and needn't be a level. Weight in a distant band can pull a mark far out, and the centre too.", "Densities of states are of both spins, and are converged to about 5%, except beside narrow peaks and in dips. Those at the Fermi level are averaged over about 0.1 eV, so beside a steep edge they take in its tail.", "The rest of the states lies in shells that aren't named, such as most elements' outer s, or in no orbital, as between the atoms. Most metals' empty p shells aren't projected on, so their neighbours' counts and shares take in part of that weight.", "The remaining notes are on the crystal's structure and ground state.", "r²SCAN can give a metal moments that are too large, or that the real one lacks, and can choose the wrong order."], "structure": {"cell": {"a": 4.066, "c": 4.796}, "sites": [["Mn", "1a", 0, 0, 0], ["Ni", "2d", "1/3", "2/3", 0.1521], ["Ga", "2d", "1/3", "2/3", 0.6516]], "relaxed_in": "r²SCAN", "starting_structure": "a calculated one from the Alexandria database"}, "values": {"filled_shells": {"Mn 3d": {"electrons_per_atom": 5.6, "centre_eV": -2.88, "lower_mark_eV": -4.5, "upper_mark_eV": -1.1}, "Ni 3d": {"electrons_per_atom": 8.9, "centre_eV": -2.1, "lower_mark_eV": -3.7, "upper_mark_eV": -1.0}, "Ga 4s": {"electrons_per_atom": 1.2, "centre_eV": -6.95, "lower_mark_eV": -9.6, "upper_mark_eV": -2.6}, "Ga 4p": {"electrons_per_atom": 2.4, "centre_eV": -3.63, "lower_mark_eV": -7.7, "upper_mark_eV": -0.7}}, "states_at_the_fermi_level_per_eV_per_atom": 0.4, "mean_states_per_eV_per_atom_in_ranges_from_the_fermi_level": {"−1.5 to 0 eV": 0.9, "−0.3 to 0 eV": 0.45, "0 to 0.3 eV": 0.37, "0 to 1.5 eV": 0.35}, "shares_at_the_fermi_level_percent": {"Ni 3d": 37, "Ga 4p": 29, "Mn 3d": 18, "Ga 4s": 5, "the rest": 11}, "states_at_the_fermi_level_per_eV_per_atom_of_its_element": {"Mn 3d": 0.35, "Ni 3d": 0.37, "Ga 4s": 0.049, "Ga 4p": 0.29}}, "ground_state": {"method": "r²SCAN", "program": "our DFT code", "energy_above_hull_meV_per_atom": 72, "magnetic_order": "ferromagnetic"}, "notes_on_the_results": {"notes": ["Within 1.5 eV of the Fermi level the density of states, per eV and atom and averaged over about 0.1 eV, is highest (2.66) at the lower end of that range. Within 1.5 eV of the Fermi level it is lowest (0.23) at +0.85 eV."]}, "run_times": {"this_property": ["Our DFT code, r²SCAN single point with density of states (5 atoms, 800 k-points, 5,054-point k-mesh for the density of states, spin-polarised): 26 s on 16 vCPUs (AMD EPYC)."]}}